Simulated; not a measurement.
{"formula": "BaZrSe3", "space_group": "P6_3/mmc", "property": "vacancy", "of": {"defect": "Se vacancy", "charge": 0}, "method": {"name": "r²SCAN+rVV10 supercell, relaxed in a fixed cell", "program": "dft", "known_error": "In 25 pure metals the vacancy's energy was 0.3 eV from the measured one on average and up to 1.1 eV off; no alloy or metallic compound was checked, and of magnetic compounds only two oxides, whose O vacancies were 0.3 and 0.9 eV too high."}, "notes": ["It is in a supercell of 60 atoms that repeats every 12.4 Å.", "In the compound the chemical potential of Se is at most its element's, and wherever it is lower, the vacancy costs less by as much.", "The remaining notes are on the crystal's structure and ground state.", "A real form can lie above another if it is made at high pressure or temperature. DFT can also misrank two forms, as r²SCAN puts rutile above anatase, and hcp Co above bcc."], "caution": "Some of these results are doubtful; see the notes after them.", "structure": {"cell": {"a": 7.161, "c": 6.389}, "sites": [["Ba", "2c", "1/3", "2/3", 0.25], ["Zr", "2a", 0, 0, 0], ["Se", "6h", 0.8268, 0.6536, 0.25]], "relaxed_in": "r²SCAN+rVV10", "starting_structure": "a calculated one from the Materials Project"}, "values": {"formation_energy_with_its_atom_put_in_its_element_eV": 1.37, "the_same_with_no_atom_moved_eV": 2.89, "element_as": "trigonal Se (space group P3_121)", "change_of_net_moment_muB": null}, "ground_state": {"method": "r²SCAN+rVV10", "program": "dft", "energy_above_hull_meV_per_atom": 76, "magnetic_order": "none"}, "notes_on_the_results": {"notes": ["Another defect let the crystal relax to a form that is 21 meV per atom lower, so the crystal is unstable at 0 K, and these numbers are for the undistorted form.", "Relaxing moves the nearest atoms: 2 Zr by 0.36 Å outwards.", "The defect shifts the Fermi level of so small a cell, so the energy can lie 0.5 eV above a lone defect's.", "A learned potential (PET-OMat) finds the crystal itself ready to distort, which may be its own error, so DFT started from the undistorted crystal. Other minima weren't looked for, and one may be lower.", "It came out with a moment of 0.6 μB, which isn't settled, since r²SCAN gives false moments to some non-magnetic metals.", "The remaining notes are on the crystal's structure and ground state.", "The crystal lies 76 meV per atom above another structure of this formula, one from the Materials Project in space group Pnma.", "The ground state's bands, in r²SCAN+rVV10, touch or overlap only slightly, and that functional can close a real gap."]}, "run_times": {"this_property": ["The learned potential PET-OMat, relaxations of a supercell with a vacancy (59 atoms, 1 defect position): 2.1 min on 16 vCPUs (AMD EPYC).", "r²SCAN+rVV10 relaxation in a fixed cell, 3 runs (3×3×3 k-mesh): from 1.9 min (59 atoms, 7 steps) to 2.8 min (59 atoms, spin-polarised, 4 steps) on 16 vCPUs (AMD EPYC), summing to 7.0 min.", "r²SCAN+rVV10 single point, 6 runs: from 9 s (10 atoms, 750 k-points) to 7.0 min (59 atoms, 5×5×5 k-mesh, spin-polarised) on 16 vCPUs (AMD EPYC), summing to 16 min.", "r²SCAN+rVV10 single point (10 atoms, 162 k-points): 12 s on 4 vCPUs (AMD EPYC).", "Together these used 6.7 vCPU-hours.", "Its runs, timed or not, include those on the perfect crystal, but not any shared ones behind its element's energy."]}}